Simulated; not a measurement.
{"formula": "RbLaSiTe4", "space_group": "P2_1/m", "property": "relaxed structure and formation energy", "method": {"name": "r²SCAN+rVV10", "program": "dft"}, "notes": ["A learned potential took the relaxation's first steps, and DFT finished it. No distortion of lower symmetry was looked for, except any that an order of spins or orbitals brings, so the crystal may be unstable against one.", "The values with spin–orbit coupling rest on a further run, with no atom moved. All the others leave it out.", "The hull is built from a list of measured and predicted phases of these elements, in the same method. Most of those were relaxed by a learned potential and then loosely by DFT, which in a few left the potential's cell as it was.", "A label such as Te1 counts that element's sites, in the structure's order.", "Our list of phases has no other structure of this formula, so none was compared.", "The gap in r²SCAN+rVV10 is typically 20 to 30% too narrow, by our tests.", "With spin–orbit coupling a gap in r²SCAN+rVV10 is usually too narrow, so it needn't be nearer the real one than the gap without."], "structure": {"cell": {"a": 7.274, "b": 7.53, "c": 9.866, "beta": 108.7}, "sites": [["Rb", "2e", 0.2492, 0.25, 0.0606], ["La", "2e", 0.2347, 0.25, 0.5549], ["Si", "2e", 0.7891, 0.25, 0.6825], ["Te", "2e", 0.5897, 0.25, 0.4228], ["Te", "2e", 0.5975, 0.25, 0.8508], ["Te", "4f", 0.0165, 0.5096, 0.7248]], "relaxed_in": "r²SCAN+rVV10", "before_relaxation": {"source": "a calculated one from the Alexandria database", "space_group": "P2_1/m", "cell": {"a": 7.35, "b": 7.595, "c": 10.185, "beta": 108.45}, "sites": [["Rb", "2e", 0.2444, 0.25, 0.0596], ["La", "2e", 0.2347, 0.25, 0.5531], ["Si", "2e", 0.7885, 0.25, 0.6769], ["Te", "2e", 0.5888, 0.25, 0.4245], ["Te", "2e", 0.5942, 0.25, 0.8398], ["Te", "4f", 0.0159, 0.5093, 0.7177]]}}, "values": {"formation_energy_eV_per_atom": -1.063, "energy_above_hull_meV_per_atom": 0, "cohesive_energy_eV_per_atom": 3.9, "band_gap_eV": 1.25, "gap_is_direct": false, "least_direct_gap_eV": 1.41, "density_g_per_cm3": 4.95, "volume_Å3_per_atom": 36.56, "magnetic_order": "none", "formation_energy_with_spin_orbit_eV_per_atom": -1.056, "band_gap_with_spin_orbit_eV": 1.11, "least_direct_gap_with_spin_orbit_eV": 1.27, "dimensions_of_bonding": 3, "is_polar": false, "nearest_neighbours_Å": {"Si–Te": 2.49, "La–Te": 3.25, "Rb–Te": 3.64}, "neighbours": {"Rb": "8 Te at 3.64 to 3.94 Å [1 more Te at 4.52 Å]", "La": "8 Te (6 at 3.25 to 3.32 and 2 at 3.96 Å) and 2 Si at 3.82 and 3.83 Å [1 more Te at 4.45 Å]", "Si": "4 Te (1 at 2.49 and 3 at 2.51 Å) [SiTe₄ tetrahedron, angles 102 to 115°]", "Te1": "1 Si at 2.51 Å, 3 La (1 at 3.25 and 2 at 3.96 Å) and 1 Rb at 3.64 Å", "Te2": "1 Si at 2.49 Å, 1 La at 3.25 Å and 3 Rb (1 at 3.75 and 2 at 3.94 Å)", "Te3": "1 Si at 2.51 Å, 2 La at 3.29 and 3.32 Å and 2 Rb at 3.75 and 3.76 Å"}, "lowest_mixture_of_other_formulas": [{"formula": "LaTe2", "space_group": "P4bm", "share_of_atoms": 0.429, "formation_energy_eV_per_atom": -1.642, "structure_is_from": "the Materials Project"}, {"formula": "Rb2Si2Te5", "space_group": "C2/c", "share_of_atoms": 0.429, "formation_energy_eV_per_atom": -0.585, "structure_is_by_analogy": true}, {"formula": "Rb3SiTe3", "space_group": "C2/m", "share_of_atoms": 0.111, "formation_energy_eV_per_atom": -0.982, "structure_is_by_analogy": true}, {"formula": "Si", "share_of_atoms": 0.032}], "energy_above_that_mixture_meV_per_atom": 0}, "notes_on_the_results": {"notes": ["Through its 8 Te, La shares edges with 4 La and 4 Si, and corners with 2 La. Through its 4 Te, Si shares edges with 4 La. That count leaves out Rb.", "The formation energy is relative to bcc Rb, double hcp La, diamond Si and trigonal Te.", "The relaxed crystal is itself among the listed phases, one from Alexandria.", "No moments survive from a start with parallel spins.", "The band gap is indirect, from Γ to the zone-boundary point k = (0.5, 0, 0). The least direct gap lies at a point near k = (0.01, 0, −0.12). Here k is in the reciprocal axes of the conventional cell."], "on_the_method": {"known_error": "On compounds with a large volume per atom in our tests, it missed measured formation enthalpies by 0.06 eV per atom and volumes by 1.7% on average. Its competing phases and elements may have used any of our builds. Put on one zero, their energies agreed within 0.13 meV per atom in nine of ten, but about one magnetic run in fifty ended in another state."}}, "run_times": {"relaxation_and_ground_state": ["The learned potential PET-MAD, first guess at the structure, which DFT may not use (14 atoms): 10 s on 4 vCPUs (Intel Xeon).", "r²SCAN+rVV10 single point (14 atoms, 24 k-points, spin-polarised): 6 s on 16 vCPUs (AMD EPYC).", "r²SCAN+rVV10 single point (14 atoms, 18 k-points): 12 s on 4 vCPUs (Intel Xeon).", "r²SCAN+rVV10 relaxation, 2 runs (14 atoms): 11 s (72 k-points, 2 steps) and 19 s (24 k-points, 8 steps) on 16 vCPUs.", "r²SCAN+rVV10 single point with band energies (14 atoms, 24 k-points, bands at 56 k-points): 9 s on 16 vCPUs (AMD EPYC).", "r²SCAN+rVV10 single point with band energies, 2 runs (14 atoms, 24 k-points, bands at 10 k-points): 24 to 36 s each on 4 vCPUs (Intel Xeon).", "r²SCAN+rVV10+SOC single point with band energies, 2 runs (14 atoms, 18 k-points): 15 s (with a search for the band edges over many further k-points) and 41 s (bands at 13 k-points) on 16 vCPUs.", "Together these used 32 vCPU-minutes."]}}